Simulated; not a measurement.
{"fragment": "Ti(CH3CH(CH2)CH3)CpCl2", "formula": "TiC9H14Cl2", "abbreviations": {"CH3CH(CH2)CH3": "isobutyl, C4H9", "Cp": "cyclopentadienyl, C5H5"}, "face": "Al₃Ti(110)", "about": "Part of a network of reactions for the thermal atomic layer deposition of Al3Ti on itself. The slab was cut from the crystal at rev-vdW-DF2's lattice (a = 3.833, c = 8.610 Å), and is 8.1 Å thick, with its lowest 57% of atoms held and Al outermost. In rev-vdW-DF2 it had the lowest surface energy of 23 endings of 9 low-index faces that aren't polar, each in its smallest cell, at chemical potentials midway between those of the film's equilibria with its two neighbouring solids. In rev-vdW-DF2's tests of this slab with Cl, CO and an adatom, a finer k-mesh than the energies' moved an energy of adsorption by up to 0.03 eV (1.9%), a wider cell (where the site was the same) by 0.007 eV (0.5%), and more held layers by 0.07 eV (4.5%), where the percentages are of those energies' mean size.", "method": "Plane-wave PAW DFT. rev-vdW-DF2 made the structures and vibrations, from starts that learned potentials proposed, and r²SCAN+rVV10, optB88-vdW and RPBE are single points on those structures. optB88-vdW is close kin to rev-vdW-DF2, so their agreement shows little, and RPBE has no dispersion, so it binds large fragments too weakly. A star marks what is adsorbed. Each fragment is alone in its cell on a clean face, where a film that grows is crowded and rough. Energies are electronic, with no zero-point energy unless they say so. The slab is Al88Ti24, with its lowest 64 atoms held, in a cell of 1.87 nm² by 27.5 Å, with a dipole correction. Its k-mesh is 2×2 shifted for structures and 2×2 shifted for energies, which are extrapolated from a Gaussian smearing of 0.2 eV. Each energy had a search for lower electronic states. rev-vdW-DF2's also tested for a magnet, and the other methods have spin only where it found one. Free molecules and solids were relaxed in rev-vdW-DF2 too, in cells and meshes of their own, and each method has one cutoff for them and the slab. Atoms count as bonded within 1.22 times the sum of their covalent radii plus 0.1 Å, and hollows of different stacking aren't told apart. Wavenumbers are with the slab held still, so by the reduced mass the stretch of a bond to one of its atoms is too low, by up to about half where that atom is much the lighter.", "search": "The learned potential PET-MAD relaxed 112 starts, which were made by docking it at random sites. It then tried 96 changes to the lowest. Another learned potential relaxed 144 more starts. DFT relaxed 4 of the proposed structures.", "known_errors": ["Against 9 binding energies of H, O and small molecules on Ru, Rh and Ir, derived from measurements, the mean absolute error was 0.33 eV (29% of the mean size) in rev-vdW-DF2, 0.49 (43%) in r²SCAN+rVV10, 0.33 (29%) in optB88-vdW and 0.29 (25%) in RPBE. In rev-vdW-DF2, all of them were too strong. RPBE's error is mostly that of NH₃ and two alkanes, which it binds too weakly or not at all. In rev-vdW-DF2, 7 differences between them of over 0.2 eV (0.61 on average) were 25% off, and 100% had the right sign. So rev-vdW-DF2 missed our pass mark (0.2 eV and 25%, with differences under 50% off and 85% right in sign). Trends between faces are barely tested. No measured case had a halogen, a precursor or a large ligand, or was on Mo or a compound.", "In all 26 whole reactions that were checked against tabulated enthalpies (of metal halides, carbonyls and RuO₄), all four methods put the way from the gaseous precursor to the film too far uphill, by a mean 1.6 to 1.9 eV a molecule (47% to 57% of the mean size). Their spread doesn't show this error, and how it's shared among the steps is unknown.", "A random 75 early fragments were searched again, about three times as hard and from another seed. In rev-vdW-DF2 that found a state over 0.1 eV lower (3% of a mean formation energy) in 6 of them, by at most 0.8 eV. The larger ones among them had had about 50 to 65 starts on PET-MAD, where later ones have 112."], "first_starts_that_became_something_else_on_PET-MAD": {"Ti(CH3CH(CH2)CH3)CpCl* + Cl*": 16, "TiCpCl* + CH3CH(CH2)CH3* + Cl*": 6, "TiCpCl2* + CH3CH(CH2)CH3*": 5, "Ti(cyclo[CCHCHCHCH])(CH3CH(CH2)CH3)Cl2* + H*": 1}, "formation_energy_eV": {"reaction": "Ti(solid) + 9 CH4(g) + 2 HCl(g) → Ti(CH3CH(CH2)CH3)CpCl2* + 12 H2(g)", "rev-vdW-DF2": 3.85, "r²SCAN+rVV10": 4.66, "optB88-vdW": 3.57, "RPBE": 7.29, "range": "3.72 eV, 77% of their mean size (1.09 eV without RPBE)", "signs": "agree"}, "in_rev-vdW-DF2": {"bonded": "Ti to 4 Al and 1 Ti; C to 1 Al (×4); Cl to 1 Al (×2)", "bonds_to_the_slab_Å": {"Ti1–Ti(s)": [2.67], "Ti1–Al(s)": [2.75, 2.83, 3.0, 3.01], "C2–Al(s)": [2.16], "C15–Al(s)": [2.46], "C17–Al(s)": [2.54], "C23–Al(s)": [2.27], "Cl25–Al(s)": [2.4], "Cl26–Al(s)": [2.39]}, "own_bonds_Å": {"Ti1–C2": 2.43, "Ti1–H3": 2.07, "C2–C5": 1.55, "C5–C7": 1.53, "C5–C11": 1.53, "C15–C17": 1.4, "C17–C19": 1.43, "C19–C21": 1.38, "Ti1–C23": 2.67, "C15–C23": 1.47, "C21–C23": 1.46, "Ti1–Cl25": 2.44, "Ti1–Cl26": 2.43}, "bader_charge_e": -1.92, "bader_charges_e": {"Ti1": 1.1, "C2": -0.65, "C5": 0.07, "C7": 0.02, "C11": 0.0, "C15": -0.23, "C17": -0.15, "C19": -0.03, "C21": -0.08, "C23": -0.47, "Cl25": -0.77, "Cl26": -0.76}, "work_function_eV": {"clean": 4.31, "with_it": 4.1}, "d_band_centre_of_the_bonded_atoms_when_clean_eV": 1.23, "largest_move_of_a_slab_atom_Å": 0.19, "poses_and_their_eV_above_it_on_the_structures_mesh": [["Ti to 4 Al and 1 Ti; C to 1 Al (×4); Cl to 1 Al (×2)", 0.0], ["Ti to 4 Al and 1 Ti; C to 1 Al (×3); Cl to 1 Al (×2)", 0.02], ["Cl to 1 Al (×2)", 0.21]], "structure_Å": "Ti1 0.00 0.00 1.43; C2 2.19 0.55 2.33; H3 1.29 0.46 2.99; H4 2.48 1.60 2.49; C5 3.27 -0.36 2.98; H6 3.40 -1.27 2.36; C7 2.86 -0.81 4.38; H8 2.74 0.06 5.04; H9 1.91 -1.37 4.37; H10 3.62 -1.47 4.82; C11 4.62 0.37 3.06; H12 5.40 -0.30 3.44; H13 4.53 1.23 3.76; H14 4.94 0.77 2.09; C15 -1.72 3.13 2.28; H16 -2.66 2.58 2.26; C17 -1.55 4.50 2.53; H18 -2.36 5.23 2.65; C19 -0.16 4.77 2.71; H20 0.28 5.75 2.89; C21 0.54 3.58 2.60; H22 1.62 3.48 2.69; C23 -0.39 2.50 2.28; H24 -0.33 1.58 2.90; Cl25 -2.25 -0.26 2.36; Cl26 0.39 -2.24 2.29; Ti(s) -0.09 -0.08 -1.24; Al(s) 2.34 0.71 0.18; Al(s) -2.52 -0.90 0.06; Al(s) -0.33 -2.64 0.05; Al(s) 0.15 2.48 0.08; Al(s) -1.99 4.15 0.05"}, "notes_on_the_results": {"doubts": ["It has a ring that lies on the slab, and holds its Ti by only one carbon, so it's well on the way to splitting."]}, "run_times": ["a search for a fragment's poses with the learned potential PET-MAD (138 atoms): 1,502 s on 16 vCPUs (AMD EPYC).", "relaxations with a learned potential, and not DFT (138 atoms): 40 s on one shared H100.", "rev-vdW-DF2 relaxation of a slab, 5 runs (112 to 138 atoms): 39 to 1,526 s each on 16 vCPUs (AMD EPYC, Intel Xeon).", "rev-vdW-DF2 single point on a slab, with a search for lower electronic states, 4 runs (112 to 138 atoms): 21 to 363 s each on 16 vCPUs (AMD EPYC).", "r²SCAN+rVV10 single point on a slab, with a search for lower electronic states, 2 runs (112 to 138 atoms): 121 to 138 s each on 16 vCPUs (AMD EPYC).", "optB88-vdW single point on a slab, with a search for lower electronic states, 2 runs (112 to 138 atoms): 41 to 77 s each on 16 vCPUs (AMD EPYC, Intel Xeon).", "RPBE single point on a slab, with a search for lower electronic states, 2 runs (112 to 138 atoms): 27 to 52 s each on 16 vCPUs (AMD EPYC, Intel Xeon).", "rev-vdW-DF2 force constants of an adsorbate by finite differences in the DFT code, 5 runs (138 atoms): 674 to 2,778 s each on 16 vCPUs (AMD EPYC, Intel Xeon)."]}